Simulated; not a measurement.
{"formula": "Sc2Ni3Zn4", "space_group": "Fmmm", "property": "relaxed structure and formation energy", "method": {"name": "r²SCAN", "program": "dft", "known_error": "On alloys and other crystals with few anions or none in our tests, it missed measured formation enthalpies by 0.05 eV per atom and volumes by 1.5% on average. Its competing phases and elements may have used one too. Put on one zero, their energies agreed within 0.13 meV per atom in nine of ten, but about one magnetic run in fifty ended in another state."}, "notes": ["A learned potential took the relaxation's first steps, and DFT finished it. No distortion of lower symmetry was looked for, except any that an order of spins or orbitals brings, so the crystal may be unstable against one.", "The hull is built from a list of measured and predicted phases of these elements, in the same method. Most of those were relaxed by a learned potential and then loosely by DFT, which in a few left the potential's cell as it was.", "In our tests the cohesive energies of 22 transition metals missed by 0.4 eV per atom on average, and a compound carries its elements' errors in proportion.", "The states at the Fermi level are averaged over about 0.1 eV.", "A label such as Ni1 counts that element's sites, in the structure's order.", "The formation energy is relative to hcp Sc (ferromagnetic in r²SCAN, unlike the real metal; the moments lower that metal by about 40 meV per Sc atom), ferromagnetic fcc Ni and hcp Zn.", "Our list of phases has no other structure of this formula, so none was compared."], "values": {"formation_energy_eV_per_atom": -0.398, "energy_above_hull_meV_per_atom": 15, "cohesive_energy_eV_per_atom": 3.5, "band_gap_eV": 0.0, "states_at_fermi_level_per_eV_per_atom": 0.43, "unenhanced_sommerfeld_coefficient_mJ_per_K2_per_mol_of_atoms": 1.02, "density_g_per_cm3": 6.82, "volume_Å3_per_atom": 14.28, "magnetic_order": "none", "dimensions_of_bonding": 3, "is_polar": false, "nearest_neighbours_Å": {"Ni–Ni": 2.43, "Ni–Zn": 2.49, "Sc–Ni": 2.83}, "neighbours": {"Sc": "6 Ni (2 at 2.83 and 4 at 2.85 Å), 8 Zn (4 at 2.86, 2 at 2.94 and 2 at 3.03 Å) and 1 Sc at 2.91 Å", "Ni1": "4 Ni at 2.45 Å, 4 Zn at 2.49 Å and 4 Sc at 2.83 Å [icosahedron]", "Ni2": "4 Ni (2 at 2.43 and 2 at 2.45 Å), 4 Zn at 2.51 Å and 4 Sc at 2.85 Å [icosahedron]", "Zn": "3 Ni (1 at 2.49 and 2 at 2.51 Å), 6 Zn (4 at 2.57 to 2.85 and 2 at 3.20 Å) and 4 Sc (2 at 2.86, 1 at 2.94 and 1 at 3.03 Å)"}, "lowest_mixture_of_other_formulas": [{"formula": "ScNi2Zn3", "space_group": "Imm2", "share_of_atoms": 0.667, "formation_energy_eV_per_atom": -0.379, "structure_is_from": "our own calculations"}, {"formula": "ScNiZn", "space_group": "Cmcm", "share_of_atoms": 0.333, "formation_energy_eV_per_atom": -0.48, "structure_is_by_analogy": true}], "energy_above_that_mixture_meV_per_atom": 15}, "structure": {"cell": {"a": 4.857, "b": 8.494, "c": 12.458}, "sites": [["Sc", "8i", 0, 0, 0.3831], ["Ni", "4a", 0, 0, 0], ["Ni", "8e", 0.25, 0.25, 0], ["Zn", "16m", 0, 0.1619, 0.1662]], "relaxed_in": "r²SCAN", "before_relaxation": {"source": "a guess, made by putting other elements into another crystal's structure, and relaxing or resizing it with learned potentials", "space_group": "Fmmm", "cell": {"a": 4.849, "b": 8.486, "c": 12.48}, "sites": [["Sc", "8i", 0, 0, 0.3821], ["Ni", "4a", 0, 0, 0], ["Ni", "8e", 0.25, 0.25, 0], ["Zn", "16m", 0, 0.1624, 0.1675]]}}, "notes_on_the_results": {"notes": ["The relaxed crystal is itself among the listed phases, one built by analogy with a form of Sc₂Ni₃Cu₄.", "No lower state came from starting with parallel or opposed spins."]}, "run_times": {"relaxation_and_ground_state": ["The learned potential PET-OMat, first guess at the structure, which DFT may not use (9 atoms): 10 s on 4 vCPUs (Intel Xeon).", "r²SCAN single point, 7 runs (9 atoms): from 8 s (240 k-points, light settings) to 23 s (640 k-points) on 4 vCPUs (AMD EPYC), summing to 1.8 min.", "r²SCAN single point, 4 runs (18 atoms, spin-polarised, light settings): from 11 s (120 k-points) to 29 s (180 k-points) on 16 vCPUs (AMD EPYC), summing to 70 s.", "r²SCAN relaxation (9 atoms, 324 k-points, 6 steps): 12 s on 16 vCPUs (AMD EPYC).", "r²SCAN single point with band energies (9 atoms, 384 k-points, bands at 298 k-points): 12 s on 16 vCPUs (AMD EPYC).", "Together these used 33 vCPU-minutes."]}}